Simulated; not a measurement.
{"material": "amorphous La₀.₆Zr₀.₄O₁.₄₆N₀.₁₆ on GaN", "family": "amorphous insulators on GaN and silicon carbide", "design": {"channel": "GaN", "host": "La", "guest": "Zr", "share": 0.4, "nitrogen": 0.1}, "what": "one periodic stack of amorphous La₀.₆Zr₀.₄O₁.₄₆N₀.₁₆ and GaN(0001), with two interfaces", "formula": "Ga120La23Zr15H18N127O63", "method": "Quenched from the melt with the learned potential PET-MAD, and partly relaxed in r²SCAN with the channel's inner planes held. The barriers use this stack's line-up, HSE06 edges for the channel, and dielectric-dependent PBE0 edges for the vibrating glass. The channel is two mirrored halves, whose backs are capped with hydrogen and face each other across a gap.", "check_against_measurements": {"summary": "Barriers for holes were compared with 18 photoemission values from three groups, mostly of simple oxides on GaN. A change of insulator within one group's values was 0.63 eV off, against 1.03 eV for predicting no change, but among the metal oxides alone it was hardly better than predicting no change. Barriers for electrons failed the same check (1.6 eV off, no better than no change), and oxynitrides, the interface's own dipole and the other properties are unchecked.", "properties": {"barrier for holes": {"bar": "missed, with an error in a change of 0.63 eV, where 0.5 was allowed and predicting no change gives 1.03", "least_change_taken_as_resolved": "0.65 eV"}}, "failed": {"barrier for electrons": "an error in a change of 1.63 eV, against a bar of 0.50 and 1.60 for predicting no change"}}, "known_limit": "Against 12 measured cases on GaN and SiC, ten of this method's conduction edges were within about 0.8 eV, as often high as low. MgO's was about 3 eV too low, and that of an oxide of Al and Ti 1.5 eV too high. So a change in the barrier for electrons between insulators was no better than predicting none.", "caveats": ["By our own rule, a cell is partly crystallised if its cations' strongest Bragg peak is over half a perfect crystal's. Glassy ones have 0.15 to 0.4 of it, and some lie between.", "The hybrid's gaps of these glasses can miss those of real films by about 2 eV either way. Silica's is 9.9 eV against a measured 8.9 (Afanas'ev and Stesmans, 2000), and MgO's barriers on GaN are 2.3 eV for holes and 0.1 for electrons, against a measured 1.2 and 2.8 (Supardan and colleagues, 2019)."], "against_photoemission": "This very pair wasn't compared. In the check's La₂O₃ on GaN, the barrier for holes is 0.97 eV below one group's measured value. Nitrogen moves the valence edge, and this design may miss by another amount.", "quench_ps": 13.8, "partly_crystallised": false, "strongest_bragg_peak_of_the_cations": 0.422, "barriers_ev": {"electrons": 1.337, "holes": 0.126}, "r2scan_gap_at_one_k_point_ev": 1.944, "largest_force_left_ev_angstrom": 0.117, "structure_from_learned_potential": {"lattice_angstrom": [[9.567, 5.524, 0.0], [-9.567, 5.524, 0.0], [0.0, 0.0, 46.342]], "sites_fractional": [["Ga", 0.0003, 0.5002, 0.606], ["Ga", 0.1723, 0.8354, 0.6094], ["Ga", 0.9996, 0.001, 0.5962], ["Ga", 0.1643, 0.3337, 0.6056], ["Ga", 0.333, 0.6639, 0.6054], ["Ga", 0.3371, 0.1666, 0.6035], ["Ga", 0.4989, 0.4977, 0.6062], ["Ga", 0.6636, 0.8293, 0.605], ["Ga", 0.5035, 0.9998, 0.6042], ["Ga", 0.6664, 0.3336, 0.6048], ["Ga", 0.8275, 0.661, 0.6061], ["Ga", 0.8353, 0.169, 0.6074], ["N", 0.1668, 0.6691, 0.593], ["N", 0.3333, 0.9973, 0.5919], ["N", 0.1681, 0.168, 0.5909], ["N", 0.3317, 0.4964, 0.5915], ["N", 0.499, 0.8307, 0.5911], ["N", 0.5015, 0.334, 0.5908], ["N", 0.6654, 0.6649, 0.5914], ["N", 0.8306, 0.9994, 0.5916], ["N", 0.6702, 0.1685, 0.5915], ["N", 0.8346, 0.5009, 0.5916], ["N", 0.0005, 0.8317, 0.5938], ["N", 0.9997, 0.3331, 0.5917], ["Ga", 0.1668, 0.667, 0.5502], ["Ga", 0.333, 0.9987, 0.5496], ["Ga", 0.1692, 0.1696, 0.5481], ["Ga", 0.3335, 0.4998, 0.5495], ["Ga", 0.4993, 0.8326, 0.5492], ["Ga", 0.5011, 0.3344, 0.549], ["Ga", 0.6662, 0.666, 0.5495], ["Ga", 0.8302, 0.0002, 0.5485], ["Ga", 0.6673, 0.1674, 0.5495], ["Ga", 0.8336, 0.4997, 0.5495], ["Ga", 0.0004, 0.8301, 0.5492], ["Ga", 0.9999, 0.3334, 0.5496], ["N", 0.0, 0.5, 0.5356], ["N", 0.1667, 0.8333, 0.5356], ["N", 0.0, 0.0, 0.5356], ["N", 0.1667, 0.3333, 0.5356], ["N", 0.3333, 0.6667, 0.5356], ["N", 0.3333, 0.1667, 0.5356], ["N", 0.5, 0.5, 0.5356], ["N", 0.6667, 0.8333, 0.5356], ["N", 0.5, 0.0, 0.5356], ["N", 0.6667, 0.3333, 0.5356], ["N", 0.8333, 0.6667, 0.5356], ["N", 0.8333, 0.1667, 0.5356], ["Ga", 0.0, 0.5, 0.4934], ["Ga", 0.1667, 0.8333, 0.4934], ["Ga", 0.0, 0.0, 0.4934], ["Ga", 0.1667, 0.3333, 0.4934], ["Ga", 0.3333, 0.6667, 0.4934], ["Ga", 0.3333, 0.1667, 0.4934], ["Ga", 0.5, 0.5, 0.4934], ["Ga", 0.6667, 0.8333, 0.4934], ["Ga", 0.5, 0.0, 0.4934], ["Ga", 0.6667, 0.3333, 0.4934], ["Ga", 0.8333, 0.6667, 0.4934], ["Ga", 0.8333, 0.1667, 0.4934], ["N", 0.1667, 0.6667, 0.4795], ["N", 0.3333, 1.0, 0.4795], ["N", 0.1667, 0.1667, 0.4795], ["N", 0.3333, 0.5, 0.4795], ["N", 0.5, 0.8333, 0.4795], ["N", 0.5, 0.3333, 0.4795], ["N", 0.6667, 0.6667, 0.4795], ["N", 0.8333, 1.0, 0.4795], ["N", 0.6667, 0.1667, 0.4795], ["N", 0.8333, 0.5, 0.4795], ["N", 0.0, 0.8333, 0.4795], ["N", 1.0, 0.3333, 0.4795], ["Ga", 0.1667, 0.6667, 0.4373], ["Ga", 0.3333, 1.0, 0.4373], ["Ga", 0.1667, 0.1667, 0.4373], ["Ga", 0.3333, 0.5, 0.4373], ["Ga", 0.5, 0.8333, 0.4373], ["Ga", 0.5, 0.3333, 0.4373], ["Ga", 0.6667, 0.6667, 0.4373], ["Ga", 0.8333, 1.0, 0.4373], ["Ga", 0.6667, 0.1667, 0.4373], ["Ga", 0.8333, 0.5, 0.4373], ["Ga", 0.0, 0.8333, 0.4373], ["Ga", 1.0, 0.3333, 0.4373], ["N", 0.0, 0.5, 0.4235], ["N", 0.1667, 0.8333, 0.4235], ["N", 0.0, 0.0, 0.4235], ["N", 0.1667, 0.3333, 0.4235], ["N", 0.3333, 0.6667, 0.4235], ["N", 0.3333, 0.1667, 0.4235], ["N", 0.5, 0.5, 0.4235], ["N", 0.6667, 0.8333, 0.4235], ["N", 0.5, 0.0, 0.4235], ["N", 0.6667, 0.3333, 0.4235], ["N", 0.8333, 0.6667, 0.4235], ["N", 0.8333, 0.1667, 0.4235], ["Ga", 0.0, 0.5, 0.3813], ["Ga", 0.1667, 0.8333, 0.3813], ["Ga", 0.0, 0.0, 0.3813], ["Ga", 0.1667, 0.3333, 0.3813], ["Ga", 0.3333, 0.6667, 0.3813], ["Ga", 0.3333, 0.1667, 0.3813], ["Ga", 0.5, 0.5, 0.3813], ["Ga", 0.6667, 0.8333, 0.3813], ["Ga", 0.5, 0.0, 0.3813], ["Ga", 0.6667, 0.3333, 0.3813], ["Ga", 0.8333, 0.6667, 0.3813], ["Ga", 0.8333, 0.1667, 0.3813], ["N", 0.1667, 0.6667, 0.3675], ["N", 0.3333, 1.0, 0.3675], ["N", 0.1667, 0.1667, 0.3675], ["N", 0.3333, 0.5, 0.3675], ["N", 0.5, 0.8333, 0.3675], ["N", 0.5, 0.3333, 0.3675], ["N", 0.6667, 0.6667, 0.3675], ["N", 0.8333, 1.0, 0.3675], ["N", 0.6667, 0.1667, 0.3675], ["N", 0.8333, 0.5, 0.3675], ["N", 0.0, 0.8333, 0.3675], ["N", 1.0, 0.3333, 0.3675], ["H", 0.3333, 1.0, 0.3454], ["H", 0.1667, 0.1667, 0.3454], ["H", 0.3333, 0.5, 0.3454], ["H", 0.5, 0.8333, 0.3454], ["H", 0.6667, 0.6667, 0.3454], ["H", 0.6667, 0.1667, 0.3454], ["H", 0.8333, 0.5, 0.3454], ["H", 0.0, 0.8333, 0.3454], ["H", 1.0, 0.3333, 0.3454], ["Ga", 0.021, 0.4993, 0.9995], ["Ga", 0.1652, 0.8328, 0.9996], ["Ga", 0.0011, 0.9989, 0.0015], ["Ga", 0.1673, 0.3491, 0.0002], ["Ga", 0.3158, 0.643, 0.0024], ["Ga", 0.3276, 0.1641, 0.0015], ["Ga", 0.4996, 0.4941, 0.0012], ["Ga", 0.6602, 0.8278, 0.9988], ["Ga", 0.4957, 0.9987, 0.9984], ["Ga", 0.6784, 0.3355, 0.9984], ["Ga", 0.8311, 0.6686, 0.9969], ["Ga", 0.8421, 0.1627, 0.9992], ["N", 0.1673, 0.6723, 0.0156], ["N", 0.3312, 0.9989, 0.0139], ["N", 0.1642, 0.1742, 0.0132], ["N", 0.3396, 0.495, 0.0167], ["N", 0.4897, 0.8245, 0.0115], ["N", 0.5053, 0.3284, 0.0126], ["N", 0.6657, 0.6638, 0.0132], ["N", 0.8288, 0.9917, 0.0134], ["N", 0.6699, 0.1629, 0.0116], ["N", 0.8453, 0.5048, 0.0104], ["N", 0.9978, 0.829, 0.0137], ["N", 0.9952, 0.3276, 0.0158], ["Ga", 0.1663, 0.6678, 0.057], ["Ga", 0.333, 0.9991, 0.056], ["Ga", 0.1662, 0.1684, 0.0559], ["Ga", 0.3341, 0.4991, 0.0577], ["Ga", 0.4987, 0.8323, 0.0552], ["Ga", 0.5011, 0.3327, 0.0557], ["Ga", 0.6672, 0.6668, 0.0557], ["Ga", 0.8325, 0.9991, 0.0558], ["Ga", 0.6675, 0.1664, 0.055], ["Ga", 0.8358, 0.5015, 0.0547], ["Ga", 0.9995, 0.8317, 0.0558], ["Ga", 0.9991, 0.3324, 0.057], ["N", 0.0, 0.5, 0.0699], ["N", 0.1667, 0.8333, 0.0699], ["N", 0.0, 0.0, 0.0699], ["N", 0.1667, 0.3333, 0.0699], ["N", 0.3333, 0.6667, 0.0699], ["N", 0.3333, 0.1667, 0.0699], ["N", 0.5, 0.5, 0.0699], ["N", 0.6667, 0.8333, 0.0699], ["N", 0.5, 0.0, 0.0699], ["N", 0.6667, 0.3333, 0.0699], ["N", 0.8333, 0.6667, 0.0699], ["N", 0.8333, 0.1667, 0.0699], ["Ga", 0.0, 0.5, 0.1121], ["Ga", 0.1667, 0.8333, 0.1121], ["Ga", 0.0, 0.0, 0.1121], ["Ga", 0.1667, 0.3333, 0.1121], ["Ga", 0.3333, 0.6667, 0.1121], ["Ga", 0.3333, 0.1667, 0.1121], ["Ga", 0.5, 0.5, 0.1121], ["Ga", 0.6667, 0.8333, 0.1121], ["Ga", 0.5, 0.0, 0.1121], ["Ga", 0.6667, 0.3333, 0.1121], ["Ga", 0.8333, 0.6667, 0.1121], ["Ga", 0.8333, 0.1667, 0.1121], ["N", 0.1667, 0.6667, 0.1259], ["N", 0.3333, 1.0, 0.1259], ["N", 0.1667, 0.1667, 0.1259], ["N", 0.3333, 0.5, 0.1259], ["N", 0.5, 0.8333, 0.1259], ["N", 0.5, 0.3333, 0.1259], ["N", 0.6667, 0.6667, 0.1259], ["N", 0.8333, 1.0, 0.1259], ["N", 0.6667, 0.1667, 0.1259], ["N", 0.8333, 0.5, 0.1259], ["N", 0.0, 0.8333, 0.1259], ["N", 1.0, 0.3333, 0.1259], ["Ga", 0.1667, 0.6667, 0.1681], ["Ga", 0.3333, 1.0, 0.1681], ["Ga", 0.1667, 0.1667, 0.1681], ["Ga", 0.3333, 0.5, 0.1681], ["Ga", 0.5, 0.8333, 0.1681], ["Ga", 0.5, 0.3333, 0.1681], ["Ga", 0.6667, 0.6667, 0.1681], ["Ga", 0.8333, 1.0, 0.1681], ["Ga", 0.6667, 0.1667, 0.1681], ["Ga", 0.8333, 0.5, 0.1681], ["Ga", 0.0, 0.8333, 0.1681], ["Ga", 1.0, 0.3333, 0.1681], ["N", 0.0, 0.5, 0.1819], ["N", 0.1667, 0.8333, 0.1819], ["N", 0.0, 0.0, 0.1819], ["N", 0.1667, 0.3333, 0.1819], ["N", 0.3333, 0.6667, 0.1819], ["N", 0.3333, 0.1667, 0.1819], ["N", 0.5, 0.5, 0.1819], ["N", 0.6667, 0.8333, 0.1819], ["N", 0.5, 0.0, 0.1819], ["N", 0.6667, 0.3333, 0.1819], ["N", 0.8333, 0.6667, 0.1819], ["N", 0.8333, 0.1667, 0.1819], ["Ga", 0.0, 0.5, 0.2242], ["Ga", 0.1667, 0.8333, 0.2242], ["Ga", 0.0, 0.0, 0.2242], ["Ga", 0.1667, 0.3333, 0.2242], ["Ga", 0.3333, 0.6667, 0.2242], ["Ga", 0.3333, 0.1667, 0.2242], ["Ga", 0.5, 0.5, 0.2242], ["Ga", 0.6667, 0.8333, 0.2242], ["Ga", 0.5, 0.0, 0.2242], ["Ga", 0.6667, 0.3333, 0.2242], ["Ga", 0.8333, 0.6667, 0.2242], ["Ga", 0.8333, 0.1667, 0.2242], ["N", 0.1667, 0.6667, 0.238], ["N", 0.3333, 1.0, 0.238], ["N", 0.1667, 0.1667, 0.238], ["N", 0.3333, 0.5, 0.238], ["N", 0.5, 0.8333, 0.238], ["N", 0.5, 0.3333, 0.238], ["N", 0.6667, 0.6667, 0.238], ["N", 0.8333, 1.0, 0.238], ["N", 0.6667, 0.1667, 0.238], ["N", 0.8333, 0.5, 0.238], ["N", 0.0, 0.8333, 0.238], ["N", 1.0, 0.3333, 0.238], ["H", 0.3333, 1.0, 0.26], ["H", 0.1667, 0.1667, 0.26], ["H", 0.3333, 0.5, 0.26], ["H", 0.5, 0.8333, 0.26], ["H", 0.6667, 0.6667, 0.26], ["H", 0.6667, 0.1667, 0.26], ["H", 0.8333, 0.5, 0.26], ["H", 0.0, 0.8333, 0.26], ["H", 1.0, 0.3333, 0.26], ["La", 0.2046, 0.791, 0.8023], ["Zr", 0.1553, 0.0379, 0.7342], ["O", 0.4183, 0.6389, 0.845], ["O", 0.1995, 0.6824, 0.7303], ["O", 0.8914, 0.584, 0.8784], ["La", 0.9832, 0.8749, 0.6674], ["O", 0.9052, 0.3553, 0.9098], ["O", 0.7002, 0.3493, 0.9577], ["O", 0.4135, 0.8197, 0.7859], ["La", 0.3941, 0.053, 0.6779], ["O", 0.5314, 0.1657, 0.7772], ["O", 0.9821, 0.8468, 0.7137], ["O", 0.3051, 0.989, 0.7233], ["Zr", 0.161, 0.9835, 0.9357], ["Zr", 0.9439, 0.8977, 0.7988], ["O", 0.3398, 0.175, 0.6429], ["O", 0.3306, 0.4888, 0.6939], ["O", 0.9766, 0.0247, 0.7573], ["O", 0.7442, 0.0335, 0.8984], ["O", 0.8362, 0.2096, 0.7706], ["O", 0.5973, 0.4857, 0.9083], ["O", 0.829, 0.4748, 0.7686], ["O", 0.8384, 0.9968, 0.692], ["La", 0.4491, 0.4549, 0.7354], ["O", 0.3956, 0.2323, 0.8506], ["O", 0.1693, 0.8254, 0.9582], ["O", 0.5934, 0.0616, 0.8468], ["O", 0.9921, 0.3422, 0.6974], ["Zr", 0.4191, 0.814, 0.7371], ["La", 0.4858, 0.2827, 0.9341], ["Zr", 0.3267, 0.3189, 0.6681], ["La", 0.6386, 0.042, 0.7961], ["O", 0.49, 0.0003, 0.9583], ["La", 0.1136, 0.3667, 0.9222], ["O", 0.8193, 0.6636, 0.6464], ["Zr", 0.8387, 0.7282, 0.8635], ["N", 0.8441, 0.1637, 0.6481], ["O", 0.1542, 0.3072, 0.6458], ["La", 0.757, 0.8663, 0.7375], ["N", 0.2274, 0.3691, 0.8737], ["La", 0.0507, 0.2426, 0.7827], ["O", 0.6544, 0.8276, 0.6452], ["La", 0.9626, 0.6571, 0.7388], ["O", 0.7255, 0.7589, 0.8945], ["O", 0.7051, 0.3856, 0.8276], ["La", 0.8139, 0.3236, 0.8603], ["O", 0.2758, 0.9441, 0.841], ["La", 0.7032, 0.1533, 0.9337], ["N", 0.1537, 0.1334, 0.6921], ["La", 0.9048, 0.5596, 0.9287], ["Zr", 0.6636, 0.9944, 0.6711], ["O", 0.8104, 0.72, 0.7688], ["N", 0.8142, 0.4764, 0.6995], ["O", 0.995, 0.4877, 0.6459], ["O", 0.0832, 0.1331, 0.9138], ["La", 0.142, 0.1184, 0.8652], ["La", 0.3848, 0.2214, 0.7987], ["Zr", 0.6036, 0.637, 0.935], ["La", 0.8635, 0.9578, 0.9275], ["O", 0.8869, 0.1666, 0.9598], ["O", 0.107, 0.8853, 0.7716], ["La", 0.5759, 0.8504, 0.8733], ["Zr", 0.0021, 0.1886, 0.6784], ["O", 0.0239, 0.8494, 0.9027], ["O", 0.7475, 0.8968, 0.796], ["O", 0.3078, 0.0827, 0.9027], ["O", 0.6127, 0.9814, 0.7446], ["O", 0.7961, 0.6655, 0.9563], ["O", 0.6433, 0.8178, 0.9583], ["Zr", 0.6721, 0.5048, 0.6739], ["O", 0.147, 0.6207, 0.9144], ["N", 0.1744, 0.5008, 0.9717], ["O", 0.0135, 0.9715, 0.9629], ["O", 0.1396, 0.6169, 0.8377], ["N", 0.4833, 0.8243, 0.6939], ["O", 0.9264, 0.9179, 0.8464], ["O", 0.9947, 0.3065, 0.8304], ["Zr", 0.4444, 0.0835, 0.8695], ["O", 0.2711, 0.4395, 0.8017], ["Zr", 0.4984, 0.6648, 0.6707], ["O", 0.937, 0.7162, 0.8188], ["La", 0.1725, 0.5834, 0.6824], ["O", 0.2724, 0.2315, 0.7542], ["O", 0.6802, 0.3542, 0.645], ["La", 0.1547, 0.7534, 0.8765], ["O", 0.4768, 0.4781, 0.961], ["O", 0.6708, 0.6292, 0.8361], ["O", 0.5214, 0.004, 0.6434], ["O", 0.6381, 0.6412, 0.6991], ["La", 0.4746, 0.4698, 0.8672], ["La", 0.3531, 0.7668, 0.9396], ["O", 0.1137, 0.0993, 0.81], ["Zr", 0.7521, 0.5396, 0.8004], ["O", 0.4021, 0.8925, 0.8924], ["La", 0.7051, 0.2573, 0.7411], ["O", 0.6042, 0.228, 0.8941], ["O", 0.4856, 0.3341, 0.6958], ["O", 0.4903, 0.6793, 0.7478], ["O", 0.5464, 0.4652, 0.7839], ["N", 0.4982, 0.4939, 0.6468], ["O", 0.3332, 0.6465, 0.6449], ["La", 0.5147, 0.6639, 0.7995], ["O", 0.4591, 0.6621, 0.9122], ["Zr", 0.8267, 0.3399, 0.6701], ["Zr", 0.1928, 0.465, 0.8394], ["O", 0.3, 0.1427, 0.962], ["O", 0.6608, 0.1599, 0.6919], ["O", 0.1711, 0.854, 0.6497]]}, "structure_after_r2scan": {"lattice_angstrom": [[9.567, 5.524, 0.0], [-9.567, 5.524, 0.0], [0.0, 0.0, 46.342]], "sites_fractional": [["Ga", 0.0005, 0.5019, 0.6065], ["Ga", 0.1706, 0.8375, 0.6096], ["Ga", 0.9998, 0.0023, 0.5958], ["Ga", 0.1641, 0.3351, 0.6059], ["Ga", 0.3328, 0.6654, 0.6057], ["Ga", 0.3375, 0.1683, 0.6037], ["Ga", 0.4988, 0.4989, 0.6066], ["Ga", 0.6631, 0.8305, 0.6055], ["Ga", 0.503, 0.0009, 0.6048], ["Ga", 0.6666, 0.3351, 0.6051], ["Ga", 0.8277, 0.6625, 0.6061], ["Ga", 0.835, 0.1706, 0.6078], ["N", 0.1668, 0.6709, 0.5931], ["N", 0.3333, 0.9987, 0.5919], ["N", 0.1685, 0.1695, 0.5908], ["N", 0.3312, 0.4979, 0.5915], ["N", 0.499, 0.8321, 0.5912], ["N", 0.5021, 0.3353, 0.5907], ["N", 0.6655, 0.6668, 0.5914], ["N", 0.8304, 0.0003, 0.5916], ["N", 0.6696, 0.1695, 0.5916], ["N", 0.835, 0.5022, 0.5916], ["N", 0.0, 0.8326, 0.593], ["N", 0.9999, 0.3349, 0.5917], ["Ga", 0.1668, 0.6672, 0.5506], ["Ga", 0.3332, 0.9989, 0.5499], ["Ga", 0.1696, 0.1701, 0.5483], ["Ga", 0.3335, 0.5, 0.5498], ["Ga", 0.4993, 0.8328, 0.5495], ["Ga", 0.5013, 0.3347, 0.5493], ["Ga", 0.666, 0.6662, 0.5497], ["Ga", 0.8298, 0.0002, 0.5488], ["Ga", 0.6672, 0.1675, 0.5498], ["Ga", 0.8337, 0.4998, 0.5498], ["Ga", 0.0003, 0.83, 0.5493], ["Ga", 0.9999, 0.3337, 0.55], ["N", 0.0, 0.5, 0.5356], ["N", 0.1667, 0.8333, 0.5356], ["N", 0.0, 0.0, 0.5356], ["N", 0.1667, 0.3333, 0.5356], ["N", 0.3333, 0.6667, 0.5356], ["N", 0.3333, 0.1667, 0.5356], ["N", 0.5, 0.5, 0.5356], ["N", 0.6667, 0.8333, 0.5356], ["N", 0.5, 0.0, 0.5356], ["N", 0.6667, 0.3333, 0.5356], ["N", 0.8333, 0.6667, 0.5356], ["N", 0.8333, 0.1667, 0.5356], ["Ga", 0.0, 0.5, 0.4934], ["Ga", 0.1667, 0.8333, 0.4934], ["Ga", 0.0, 0.0, 0.4934], ["Ga", 0.1667, 0.3333, 0.4934], ["Ga", 0.3333, 0.6667, 0.4934], ["Ga", 0.3333, 0.1667, 0.4934], ["Ga", 0.5, 0.5, 0.4934], ["Ga", 0.6667, 0.8333, 0.4934], ["Ga", 0.5, 0.0, 0.4934], ["Ga", 0.6667, 0.3333, 0.4934], ["Ga", 0.8333, 0.6667, 0.4934], ["Ga", 0.8333, 0.1667, 0.4934], ["N", 0.1667, 0.6667, 0.4795], ["N", 0.3333, 1.0, 0.4795], ["N", 0.1667, 0.1667, 0.4795], ["N", 0.3333, 0.5, 0.4795], ["N", 0.5, 0.8333, 0.4795], ["N", 0.5, 0.3333, 0.4795], ["N", 0.6667, 0.6667, 0.4795], ["N", 0.8333, 1.0, 0.4795], ["N", 0.6667, 0.1667, 0.4795], ["N", 0.8333, 0.5, 0.4795], ["N", 0.0, 0.8333, 0.4795], ["N", 1.0, 0.3333, 0.4795], ["Ga", 0.1667, 0.6667, 0.4373], ["Ga", 0.3333, 1.0, 0.4373], ["Ga", 0.1667, 0.1667, 0.4373], ["Ga", 0.3333, 0.5, 0.4373], ["Ga", 0.5, 0.8333, 0.4373], ["Ga", 0.5, 0.3333, 0.4373], ["Ga", 0.6667, 0.6667, 0.4373], ["Ga", 0.8333, 1.0, 0.4373], ["Ga", 0.6667, 0.1667, 0.4373], ["Ga", 0.8333, 0.5, 0.4373], ["Ga", 0.0, 0.8333, 0.4373], ["Ga", 1.0, 0.3333, 0.4373], ["N", 0.0, 0.5, 0.4235], ["N", 0.1667, 0.8333, 0.4235], ["N", 0.0, 0.0, 0.4235], ["N", 0.1667, 0.3333, 0.4235], ["N", 0.3333, 0.6667, 0.4235], ["N", 0.3333, 0.1667, 0.4235], ["N", 0.5, 0.5, 0.4235], ["N", 0.6667, 0.8333, 0.4235], ["N", 0.5, 0.0, 0.4235], ["N", 0.6667, 0.3333, 0.4235], ["N", 0.8333, 0.6667, 0.4235], ["N", 0.8333, 0.1667, 0.4235], ["Ga", 0.0, 0.5, 0.3813], ["Ga", 0.1667, 0.8333, 0.3813], ["Ga", 0.0, 0.0, 0.3813], ["Ga", 0.1667, 0.3333, 0.3813], ["Ga", 0.3333, 0.6667, 0.3813], ["Ga", 0.3333, 0.1667, 0.3813], ["Ga", 0.5, 0.5, 0.3813], ["Ga", 0.6667, 0.8333, 0.3813], ["Ga", 0.5, 0.0, 0.3813], ["Ga", 0.6667, 0.3333, 0.3813], ["Ga", 0.8333, 0.6667, 0.3813], ["Ga", 0.8333, 0.1667, 0.3813], ["N", 0.1667, 0.6667, 0.3675], ["N", 0.3333, 1.0, 0.3675], ["N", 0.1667, 0.1667, 0.3675], ["N", 0.3333, 0.5, 0.3675], ["N", 0.5, 0.8333, 0.3675], ["N", 0.5, 0.3333, 0.3675], ["N", 0.6667, 0.6667, 0.3675], ["N", 0.8333, 1.0, 0.3675], ["N", 0.6667, 0.1667, 0.3675], ["N", 0.8333, 0.5, 0.3675], ["N", 0.0, 0.8333, 0.3675], ["N", 1.0, 0.3333, 0.3675], ["H", 0.3333, 1.0, 0.3454], ["H", 0.1667, 0.1667, 0.3454], ["H", 0.3333, 0.5, 0.3454], ["H", 0.5, 0.8333, 0.3454], ["H", 0.6667, 0.6667, 0.3454], ["H", 0.6667, 0.1667, 0.3454], ["H", 0.8333, 0.5, 0.3454], ["H", 0.0, 0.8333, 0.3454], ["H", 1.0, 0.3333, 0.3454], ["Ga", 0.0216, 0.5005, 0.9995], ["Ga", 0.1653, 0.8348, 0.9995], ["Ga", 0.0008, 0.0001, 0.0015], ["Ga", 0.1673, 0.3502, 1.0], ["Ga", 0.3156, 0.6438, 0.0024], ["Ga", 0.3283, 0.1655, 0.0015], ["Ga", 0.4996, 0.4954, 0.0012], ["Ga", 0.6612, 0.8296, 0.9988], ["Ga", 0.496, 0.9997, 0.9987], ["Ga", 0.6778, 0.3361, 0.9985], ["Ga", 0.8316, 0.6702, 0.9971], ["Ga", 0.8414, 0.1639, 0.9993], ["N", 0.1675, 0.6738, 0.0157], ["N", 0.3314, 0.0002, 0.0141], ["N", 0.1645, 0.1751, 0.0133], ["N", 0.3396, 0.4956, 0.0169], ["N", 0.4901, 0.8253, 0.0117], ["N", 0.5054, 0.3299, 0.0129], ["N", 0.6659, 0.6651, 0.0134], ["N", 0.8293, 0.9932, 0.0137], ["N", 0.67, 0.1641, 0.0121], ["N", 0.8455, 0.5057, 0.0108], ["N", 0.9982, 0.8306, 0.0139], ["N", 0.9955, 0.3286, 0.0159], ["Ga", 0.1662, 0.668, 0.0569], ["Ga", 0.333, 0.9992, 0.0559], ["Ga", 0.1662, 0.1687, 0.0557], ["Ga", 0.3341, 0.4991, 0.0576], ["Ga", 0.4985, 0.8322, 0.055], ["Ga", 0.5012, 0.3329, 0.0555], ["Ga", 0.6671, 0.6669, 0.0555], ["Ga", 0.8325, 0.9991, 0.0557], ["Ga", 0.6675, 0.1665, 0.0549], ["Ga", 0.8361, 0.5018, 0.0544], ["Ga", 0.9995, 0.8318, 0.0557], ["Ga", 0.9991, 0.3325, 0.0568], ["N", 0.0, 0.5, 0.0699], ["N", 0.1667, 0.8333, 0.0699], ["N", 0.0, 0.0, 0.0699], ["N", 0.1667, 0.3333, 0.0699], ["N", 0.3333, 0.6667, 0.0699], ["N", 0.3333, 0.1667, 0.0699], ["N", 0.5, 0.5, 0.0699], ["N", 0.6667, 0.8333, 0.0699], ["N", 0.5, 0.0, 0.0699], ["N", 0.6667, 0.3333, 0.0699], ["N", 0.8333, 0.6667, 0.0699], ["N", 0.8333, 0.1667, 0.0699], ["Ga", 0.0, 0.5, 0.1121], ["Ga", 0.1667, 0.8333, 0.1121], ["Ga", 0.0, 0.0, 0.1121], ["Ga", 0.1667, 0.3333, 0.1121], ["Ga", 0.3333, 0.6667, 0.1121], ["Ga", 0.3333, 0.1667, 0.1121], ["Ga", 0.5, 0.5, 0.1121], ["Ga", 0.6667, 0.8333, 0.1121], ["Ga", 0.5, 0.0, 0.1121], ["Ga", 0.6667, 0.3333, 0.1121], ["Ga", 0.8333, 0.6667, 0.1121], ["Ga", 0.8333, 0.1667, 0.1121], ["N", 0.1667, 0.6667, 0.1259], ["N", 0.3333, 1.0, 0.1259], ["N", 0.1667, 0.1667, 0.1259], ["N", 0.3333, 0.5, 0.1259], ["N", 0.5, 0.8333, 0.1259], ["N", 0.5, 0.3333, 0.1259], ["N", 0.6667, 0.6667, 0.1259], ["N", 0.8333, 1.0, 0.1259], ["N", 0.6667, 0.1667, 0.1259], ["N", 0.8333, 0.5, 0.1259], ["N", 0.0, 0.8333, 0.1259], ["N", 1.0, 0.3333, 0.1259], ["Ga", 0.1667, 0.6667, 0.1681], ["Ga", 0.3333, 1.0, 0.1681], ["Ga", 0.1667, 0.1667, 0.1681], ["Ga", 0.3333, 0.5, 0.1681], ["Ga", 0.5, 0.8333, 0.1681], ["Ga", 0.5, 0.3333, 0.1681], ["Ga", 0.6667, 0.6667, 0.1681], ["Ga", 0.8333, 1.0, 0.1681], ["Ga", 0.6667, 0.1667, 0.1681], ["Ga", 0.8333, 0.5, 0.1681], ["Ga", 0.0, 0.8333, 0.1681], ["Ga", 1.0, 0.3333, 0.1681], ["N", 0.0, 0.5, 0.1819], ["N", 0.1667, 0.8333, 0.1819], ["N", 0.0, 0.0, 0.1819], ["N", 0.1667, 0.3333, 0.1819], ["N", 0.3333, 0.6667, 0.1819], ["N", 0.3333, 0.1667, 0.1819], ["N", 0.5, 0.5, 0.1819], ["N", 0.6667, 0.8333, 0.1819], ["N", 0.5, 0.0, 0.1819], ["N", 0.6667, 0.3333, 0.1819], ["N", 0.8333, 0.6667, 0.1819], ["N", 0.8333, 0.1667, 0.1819], ["Ga", 0.0, 0.5, 0.2242], ["Ga", 0.1667, 0.8333, 0.2242], ["Ga", 0.0, 0.0, 0.2242], ["Ga", 0.1667, 0.3333, 0.2242], ["Ga", 0.3333, 0.6667, 0.2242], ["Ga", 0.3333, 0.1667, 0.2242], ["Ga", 0.5, 0.5, 0.2242], ["Ga", 0.6667, 0.8333, 0.2242], ["Ga", 0.5, 0.0, 0.2242], ["Ga", 0.6667, 0.3333, 0.2242], ["Ga", 0.8333, 0.6667, 0.2242], ["Ga", 0.8333, 0.1667, 0.2242], ["N", 0.1667, 0.6667, 0.238], ["N", 0.3333, 1.0, 0.238], ["N", 0.1667, 0.1667, 0.238], ["N", 0.3333, 0.5, 0.238], ["N", 0.5, 0.8333, 0.238], ["N", 0.5, 0.3333, 0.238], ["N", 0.6667, 0.6667, 0.238], ["N", 0.8333, 1.0, 0.238], ["N", 0.6667, 0.1667, 0.238], ["N", 0.8333, 0.5, 0.238], ["N", 0.0, 0.8333, 0.238], ["N", 1.0, 0.3333, 0.238], ["H", 0.3333, 1.0, 0.26], ["H", 0.1667, 0.1667, 0.26], ["H", 0.3333, 0.5, 0.26], ["H", 0.5, 0.8333, 0.26], ["H", 0.6667, 0.6667, 0.26], ["H", 0.6667, 0.1667, 0.26], ["H", 0.8333, 0.5, 0.26], ["H", 0.0, 0.8333, 0.26], ["H", 1.0, 0.3333, 0.26], ["La", 0.2038, 0.7966, 0.8022], ["Zr", 0.1525, 0.0446, 0.7344], ["O", 0.4217, 0.6442, 0.8455], ["O", 0.2006, 0.6865, 0.7301], ["O", 0.8919, 0.589, 0.8777], ["La", 0.9743, 0.8767, 0.6682], ["O", 0.9039, 0.3585, 0.9097], ["O", 0.6974, 0.3487, 0.9582], ["O", 0.411, 0.8198, 0.7853], ["La", 0.3885, 0.0543, 0.6781], ["O", 0.5298, 0.1678, 0.7773], ["O", 0.9766, 0.8531, 0.7143], ["O", 0.2995, 0.9948, 0.723], ["Zr", 0.16, 0.9888, 0.9358], ["Zr", 0.9439, 0.904, 0.7991], ["O", 0.3413, 0.18, 0.6428], ["O", 0.3308, 0.4907, 0.6937], ["O", 0.9755, 0.0304, 0.7583], ["O", 0.7466, 0.0375, 0.8979], ["O", 0.8341, 0.2134, 0.7724], ["O", 0.6052, 0.4921, 0.9093], ["O", 0.8329, 0.482, 0.7683], ["O", 0.8362, 0.003, 0.6925], ["La", 0.4498, 0.4566, 0.7353], ["O", 0.397, 0.2376, 0.8509], ["O", 0.1699, 0.8307, 0.9587], ["O", 0.5946, 0.0667, 0.8469], ["O", 0.9919, 0.3452, 0.6977], ["Zr", 0.4199, 0.8145, 0.7377], ["La", 0.4857, 0.2849, 0.9337], ["Zr", 0.3269, 0.322, 0.6682], ["La", 0.6356, 0.0421, 0.7964], ["O", 0.4914, 0.0038, 0.9589], ["La", 0.1146, 0.3752, 0.9217], ["O", 0.8187, 0.6658, 0.6459], ["Zr", 0.8395, 0.7334, 0.863], ["N", 0.8425, 0.1656, 0.6481], ["O", 0.1538, 0.3092, 0.6458], ["La", 0.7581, 0.8701, 0.7381], ["N", 0.2329, 0.3784, 0.875], ["La", 0.0517, 0.2496, 0.7839], ["O", 0.6557, 0.8314, 0.6455], ["La", 0.964, 0.6633, 0.7386], ["O", 0.7236, 0.7599, 0.8944], ["O", 0.7086, 0.3913, 0.8276], ["La", 0.8155, 0.3251, 0.8598], ["O", 0.2767, 0.9498, 0.8409], ["La", 0.7022, 0.1549, 0.9331], ["N", 0.152, 0.1359, 0.6919], ["La", 0.8966, 0.5604, 0.9274], ["Zr", 0.6608, 0.9983, 0.6719], ["O", 0.8106, 0.7239, 0.7694], ["N", 0.816, 0.4824, 0.6993], ["O", 0.9961, 0.4926, 0.6461], ["O", 0.0885, 0.1385, 0.9148], ["La", 0.1434, 0.1263, 0.8652], ["La", 0.3831, 0.2248, 0.7987], ["Zr", 0.6038, 0.6404, 0.9355], ["La", 0.8649, 0.961, 0.9267], ["O", 0.8835, 0.1676, 0.9602], ["O", 0.1073, 0.8931, 0.7718], ["La", 0.5754, 0.8525, 0.8732], ["Zr", 0.0011, 0.1918, 0.6784], ["O", 0.0202, 0.853, 0.9033], ["O", 0.7477, 0.9002, 0.7965], ["O", 0.3075, 0.0839, 0.9027], ["O", 0.6117, 0.9853, 0.7445], ["O", 0.7945, 0.6663, 0.9571], ["O", 0.6459, 0.8221, 0.9586], ["Zr", 0.6718, 0.5074, 0.6739], ["O", 0.1438, 0.6257, 0.9144], ["N", 0.1756, 0.5027, 0.9721], ["O", 0.011, 0.9722, 0.9632], ["O", 0.145, 0.6252, 0.8384], ["N", 0.4833, 0.8255, 0.694], ["O", 0.9275, 0.9241, 0.8467], ["O", 0.001, 0.314, 0.8318], ["Zr", 0.4451, 0.0878, 0.8692], ["O", 0.2746, 0.445, 0.8029], ["Zr", 0.4995, 0.6691, 0.6708], ["O", 0.9379, 0.7216, 0.8191], ["La", 0.1742, 0.5863, 0.6829], ["O", 0.2695, 0.238, 0.7543], ["O", 0.6816, 0.3568, 0.6448], ["La", 0.154, 0.7612, 0.8765], ["O", 0.4755, 0.4806, 0.9612], ["O", 0.6715, 0.6328, 0.8359], ["O", 0.5177, 0.0045, 0.6438], ["O", 0.6401, 0.6447, 0.6987], ["La", 0.4802, 0.4752, 0.8678], ["La", 0.3518, 0.7716, 0.9389], ["O", 0.1148, 0.105, 0.8105], ["Zr", 0.7541, 0.5442, 0.8002], ["O", 0.4038, 0.8973, 0.8926], ["La", 0.7048, 0.2591, 0.7416], ["O", 0.6035, 0.2318, 0.8942], ["O", 0.4862, 0.3366, 0.6954], ["O", 0.4921, 0.6814, 0.7478], ["O", 0.5477, 0.4668, 0.7836], ["N", 0.4975, 0.4966, 0.6468], ["O", 0.3341, 0.651, 0.645], ["La", 0.5153, 0.6646, 0.7996], ["O", 0.4586, 0.6648, 0.9133], ["Zr", 0.8274, 0.3448, 0.6705], ["Zr", 0.1994, 0.4744, 0.8403], ["O", 0.3009, 0.146, 0.9623], ["O", 0.6596, 0.1646, 0.6919], ["O", 0.1655, 0.8602, 0.6493]]}, "definitions": "The barrier for holes is the channel's valence edge less the insulator's, and that for electrons is the insulator's conduction edge less the channel's. By our own rule, the glass's valence edge passes over one filled level for every 20 anions, which in oxides usually puts it 0.2 to 0.7 eV under the highest, and with nitrogen can put it further. Its conduction edge passes over up to as many empty levels that are spread over fewer than ten atoms.", "run_times": ["r²SCAN and HSE06 on the channel's crystal (4 atoms): 11 s on 16 vCPUs (Intel Xeon).", "melt, quench and vibrations of the glass with PET-MAD, 6 runs (97 atoms): 1,622 to 1,742 s each on 4 vCPUs (AMD EPYC).", "r²SCAN relaxation of the glass in the DFT code, 6 runs (97 atoms): 232 to 1,474 s each on 16 vCPUs (AMD EPYC, Intel Xeon).", "levels of the glass in the DFT code, once with HSE06 and twice with dielectric-dependent PBE0, 6 runs (97 atoms): 273 to 1,194 s each on 16 vCPUs (AMD EPYC, Intel Xeon).", "melt and quench of the insulator on the channel with PET-MAD, 10 runs (276 atoms): 1,231 to 2,625 s each on 16 vCPUs (AMD EPYC).", "r²SCAN relaxation of the stack in the DFT code, 10 runs (366 atoms): 362 to 1,132 s each on 16 vCPUs (AMD EPYC, Intel Xeon)."]}